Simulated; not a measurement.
{"formula": "NiPdCu2", "space_group": "Pmmn", "property": "Bader charges", "method": {"name": "r²SCAN, with Bader's analysis of the density", "program": "our DFT code", "known_error": "In our tests on over 100 crystals, our DFT code's and VASP's mean charges of an element differed by 0.01 e in the median, and by about 0.3 e at most, in perchlorates, where our DFT code's match a calculation with all the electrons."}, "notes": ["A Bader charge is not an oxidation state: in a salt it's usually smaller, and in an alloy it also counts how the atoms share the space.", "Our own script averages the atoms' charges, and gives any maximum of the density on a bond between two like atoms of a non-metal or metalloid to those atoms.", "Electrons between the atoms, as in an electride, count as an atom's unless the density has a maximum there.", "The remaining notes are on the crystal's structure and ground state.", "r²SCAN can give a metal moments that are too large, or that the real one lacks, and can choose the wrong order."], "caution": "The crystal's structure or ground state is in some doubt; see the notes after the results.", "structure": {"origin_choice": 2, "cell": {"a": 4.235, "b": 5.151, "c": 4.471}, "sites": [["Ni", "2a", 0.25, 0.25, 0.1746], ["Pd", "2b", 0.25, 0.75, 0.1563], ["Cu", "4e", 0.25, 0.0019, 0.6595]], "relaxed_in": "r²SCAN", "starting_structure": "a calculated one from the Open Quantum Materials Database"}, "values": {"mean_charges_e": {"Ni": 0.13, "Pd": -0.38, "Cu": 0.13}, "mean_basin_volumes_Å3": {"Ni": 11.2, "Pd": 15.4, "Cu": 11.1}}, "ground_state": {"method": "r²SCAN", "program": "our DFT code", "energy_above_hull_meV_per_atom": 93, "magnetic_order": "antiferromagnetic", "kind_of_order_is_decided_in_this_method": false}, "notes_on_the_results": {"notes": ["The remaining notes are on the crystal's structure and ground state.", "The magnetic order is undecided, since the lowest states are too close to rank with confidence.", "In its magnetic order, a distortion strains the crystal by up to 0.4% and shifts atoms by up to 0.03 Å, which is averaged out in the structure that is given."]}, "run_times": {"this_property": ["Our DFT code, r²SCAN single point with Bader charges (16 atoms, 432 k-points, spin-polarised): 3.3 min on 16 vCPUs (Intel Xeon)."]}}